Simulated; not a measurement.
{"formula": "Hf2ZrPd3", "space_group": "Cmmm", "property": "magnetic moments under pressure", "method": {"name": "r²SCAN, from cells of slightly less and more volume with the shape and atoms relaxed, at 0 K", "program": "dft", "known_error": "In our tests of r²SCAN on three strongly magnetic metals, the net moment's fall with pressure was within 12% of the measured one in two of them, but three times too small in YFe₂, and in 29 crystals whose d ln m/d ln V was 1 or more, another meta-GGA found no magnetic order in half, and typically differed by a factor of two in the rest."}, "notes": ["The values leave out spin–orbit coupling."], "caution": "Some of these results are doubtful; see the notes after them.", "values": {"log_moment_slope_with_log_volume": 3.24, "hydrostatic_bulk_modulus_GPa": 147}, "structure": {"cell": {"a": 4.613, "b": 14.523, "c": 3.286}, "sites": [["Hf", "4i", 0, 0.3375, 0], ["Zr", "2a", 0, 0, 0], ["Pd", "2c", 0.5, 0, 0.5], ["Pd", "4j", 0, 0.1818, 0.5]], "relaxed_in": "r²SCAN", "starting_structure": "a calculated one from the Alexandria database"}, "ground_state": {"method": "r²SCAN", "program": "dft", "energy_above_hull_meV_per_atom": 81, "magnetic_order": "antiferromagnetic", "kind_of_order_is_decided_in_this_method": false}, "notes_on_the_results": {"notes": ["With 2% less and more volume (steps of 0.02 in ln V), and the shape and atoms relaxed, in the same magnetic order, the pressure changes by +3.09 and −2.80 GPa, which is a bulk modulus of 147 GPa. Each 1% of volume changes a by 0.22%, b by 0.55% and c by 0.23%.", "The integral of the spin density's size, which is 0.09 μB per atom, changes by −7.13% when squeezed and by +5.81% when stretched, so d ln m/d ln V is 3.24.", "Its elastic constants didn't settle whether the structure is mechanically stable, and these results are for it with its symmetry kept.", "The remaining notes are on the crystal's structure and ground state.", "The magnetic order is undecided, since the lowest states are too close to rank with confidence. Only some starts reach its moments, and DFT often gives such a metal moments that the real one lacks, so this one's may not be real."]}, "run_times": {"this_property": ["r²SCAN relaxation in a fixed cell, 9 runs (12 atoms, 400 k-points, spin-polarised): from 89 s (2 steps) to 3.0 min (4 steps) on 16 vCPUs (Intel Xeon), summing to 19 min."]}}